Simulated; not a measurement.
{"formula": "C16H26Cl4N2O8Pt", "space_group": "P-1", "property": "Bader charges", "method": {"name": "r²SCAN+rVV10, with Bader's analysis of the density", "program": "our DFT code", "known_error": "In our tests on over 100 crystals, our DFT code's and VASP's mean charges of an element differed by 0.01 e in the median, and by about 0.3 e at most, in perchlorates, where our DFT code's match a calculation with all the electrons."}, "notes": ["Sites are numbered by element in the order of the structure's list, and are given only where an element's atoms differ by 0.05 e or more.", "A Bader charge is not an oxidation state: in a salt it's usually smaller, and in an alloy it also counts how the atoms share the space.", "Our own script averages the atoms' charges, and gives any maximum of the density on a bond between two like atoms of a non-metal or metalloid to those atoms.", "The values leave out spin–orbit coupling.", "The remaining notes are on the crystal's structure and ground state.", "In a crystal of molecules, the gap in r²SCAN+rVV10 was typically 35 to 45% narrower than by G₀W₀ in our tests.", "With spin–orbit coupling a gap in r²SCAN+rVV10 is usually too narrow, so it needn't be nearer the real one than the gap without."], "structure": {"cell": {"a": 6.373, "b": 6.986, "c": 12.927, "alpha": 89.33, "beta": 88.08, "gamma": 70.91}, "sites": [["N", "2i", 0.4338, 0.3486, 0.1133], ["H", "2i", 0.0259, 1.0015, 0.6962], ["H", "2i", 0.0932, 0.3854, 0.4307], ["H", "2i", 0.1267, 0.3693, 0.1854], ["H", "2i", 0.1131, 0.4512, 0.0548], ["H", "2i", 0.1104, 0.8752, 0.5963], ["H", "2i", 0.162, 0.6079, 0.1531], ["H", "2i", 0.2768, 0.6221, 0.9533], ["H", "2i", 0.2772, 0.7729, 0.8004], ["H", "2i", 0.3188, 0.1816, 0.6638], ["H", "2i", 0.3831, 0.8999, 0.4764], ["H", "2i", 0.4571, 0.2143, 0.0739], ["H", "2i", 0.4694, 0.3928, 0.9014], ["H", "2i", 0.4898, 0.1617, 0.2444], ["Pt", "1a", 0, 0, 0], ["C", "2i", 0.1898, 0.4534, 0.1281], ["C", "2i", 0.2785, 0.6413, 0.442], ["C", "2i", 0.3235, 0.4764, 0.3685], ["C", "2i", 0.4098, 0.7707, 0.4261], ["C", "2i", 0.4298, 0.2688, 0.6496], ["C", "2i", 0.4516, 0.5277, 0.9469], ["C", "2i", 0.4553, 0.7149, 0.7839], ["C", "2i", 0.4853, 0.4507, 0.2931], ["O", "2i", 0.136, 0.6605, 0.5136], ["O", "2i", 0.1316, 0.9823, 0.6385], ["O", "2i", 0.208, 0.3482, 0.3745], ["O", "2i", 0.3899, 0.425, 0.7147], ["Cl", "2i", 0.1846, 0.9695, 0.1537], ["Cl", "2i", 0.2553, 0.1275, 0.9207]], "relaxed_in": "r²SCAN+rVV10", "starting_structure": "a measured one from the Crystallography Open Database"}, "values": {"mean_charges_e": {"N": -1.04, "H": 0.26, "Pt": 0.55, "C": 0.42, "O": -1.22, "Cl": -0.54}, "charges_of_unlike_sites_e": {"H1": 0.58, "H2": 0.66, "H3": 0.1, "H4": 0.06, "H5": 0.62, "H6": 0.1, "H7": 0.08, "H8": 0.11, "H9": 0.19, "H10": 0.11, "H11": 0.48, "H12": 0.11, "H13": 0.12, "C1": 0.22, "C2": 0.94, "C3": 0.65, "C4": 0.02, "C5": 0.48, "C6": 0.25, "C7": 0.27, "C8": 0.53, "O1": -1.23, "O2": -1.23, "O3": -1.22, "O4": -1.18}, "mean_basin_volumes_Å3": {"N": 8.4, "H": 4.4, "Pt": 21.0, "C": 8.5, "O": 17.3, "Cl": 27.6}}, "ground_state": {"method": "r²SCAN+rVV10", "program": "our DFT code", "energy_above_hull_meV_per_atom": 223, "magnetic_order": "none"}, "run_times": {"this_property": ["Our DFT code, r²SCAN+rVV10 single point with Bader charges (57 atoms, 90 k-points): 45 s on 16 vCPUs (AMD EPYC)."]}}